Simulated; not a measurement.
{"formula": "ZnMn2O4", "space_group": "I4_1/amd", "property": "the optical frequencies, with the atoms that move in each", "method": {"name": "lattice dynamics at Γ, starting from the crystal as relaxed in r²SCAN+U (U = 1.7 eV on Mn)", "program": "our DFT code", "run_in": "r²SCAN+U", "as_run": ["Our DFT code calculated the vibrations at Γ from displacements in r²SCAN+U, for the relaxed crystal, in its magnetic order and averaged over that order's domains."], "in_general": "The harmonic frequencies at the zone centre of the primitive cell are calculated in the ground state's own method and magnetic order, for a metal or an insulator. They leave out the longitudinal shift, anharmonicity and the rest of the zone, so they can't show that a crystal is stable. Against 15 or more crystals' measurements, r²SCAN's and HSE06's highest frequency was typically 2 or 3% off, more if soft. Our DFT code gives the force constants, or VASP the forces on displaced atoms, from which our own scripts take them. The scripts impose the crystal's symmetry and the acoustic sum rule, and find the modes."}, "values": {"lowest_optical_vibration_at_Γ_in_cm⁻¹": 128, "highest_vibration_at_Γ_without_the_longitudinal_shift_in_cm⁻¹": 670}, "structure": {"origin_choice": 2, "cell": {"a": 5.721, "c": 9.265}, "sites": [["Zn", "4a", 0, 0.75, 0.125], ["Mn", "8d", 0, 0, 0.5], ["O", "16h", 0, 0.0237, 0.2546]], "relaxed_in": "r²SCAN+U (U = 1.7 eV on Mn)", "starting_structure": "a measured one from the Crystallography Open Database"}, "notes_on_the_results": {"notes": ["Our DFT code calculated the vibrations at Γ from displacements in r²SCAN+U, for the relaxed crystal, in its magnetic order and averaged over that order's domains.", "Optical vibrations at Γ in cm⁻¹, each with the element that has the largest share of its kinetic energy: 128 (×2, 71% Mn), 164 (×2, 57% Mn), 169 (86% Zn), 170 (×2, 92% Zn), 178 (57% Zn), 213 (97% Mn), 222 (82% Mn), 257 (×2, 47% Mn), 279 (91% Mn), 292 (72% O), 300 (×2, 96% O), 318 (100% O), 363 (87% O), 366 (×2, 71% O), 374 (100% O), 384 (71% Mn), 389 (100% O), 390 (52% Mn), 459 (61% O), 478 (×2, 96% O), 479 (82% O), 505 (×2, 67% O), 530 (91% O), 582 (×2, 100% O), 602 (80% O), 615 (×2, 72% O), 625 (99% O), 659 (88% O), 670 (100% O). In a polar crystal these are the transverse frequencies.", "Each element's frequency in cm⁻¹, if one of its atoms moved in every primitive cell, all in step, with the other atoms held, as a root mean square over sites and directions: Zn 199, Mn 315 and O 465. The root mean square of all the frequencies at Γ, with the three acoustic ones as zero, is 397 cm⁻¹."]}, "run_times": {"this_calculation": ["Our DFT code, r²SCAN+U finite-difference Γ-point phonons with their ground state (14 atoms, 5×5×5 k-mesh, spin-polarised): 7.5 min on 16 vCPUs (AMD EPYC)."]}}